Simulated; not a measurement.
{"material": "Re2C", "space_group": "P6_3/mmc (194)", "method": "Plane-wave PAW DFT in our DFT code, on a perfect, fully ordered crystal, which may really be disordered, or stable only at another pressure or temperature. The main method, r²SCAN, relaxed it at 0 K within its space group, and searched its primitive cell for a lower electronic or magnetic state. Its Fermi surface is in r²SCAN, PBEsol, LAK (the meta-GGA of Lebeda, Aschebrock and Kümmel), HSE06 and r²SCAN with spin–orbit coupling, all from that structure and any moments, with no further search. Spin–orbit coupling is left out unless it's named. The interpolated bands were cut into sheets at a row of energies, for a thermal mean at 295 K, and Chambers's formula was summed over the electrons' semiclassical orbits on them, without magnetic breakdown. Except in any section on phonons, the scattering isn't calculated. Every state is assumed to have either the same mean free path λ or the same relaxation time, whose size then cancels from the weak-field Hall coefficient.", "definitions": "The Hall tensor R is that of E = (R B) × J, and is negative for electrons. Its mean is a third of its trace. The Hall density is 1/|eR|, from that mean, and counts the carriers only for a single round pocket. ρλ is the resistivity times an equal path, and its mean is that of the mean conductivity. The Hall mobility is the size of the mean R over the mean resistivity, so in an anisotropic metal it mixes directions. It's left out where the anisotropy is extreme, or puts it above the mobility for every choice of axes. The ballistic conductance is per area of the named plane. x lies along a, y in the plane of a and b, and z at right angles to both.", "tests": "Our tests, as shares of a Hall tensor's largest component (or of 0.5e-10 m³/C, if that is more), for assumed scattering: in the main method, finer meshes and sheets moved about 4,000 metals' tensors at 0 K by a median 0.3%, about one in 100 by over 10%, and the worst by 56%. Our own sum over the triangles stands in for the orbits where the usual sheets failed, where ρλ differs over tenfold between directions, or where the tensors at 0 and 295 K lie very far apart. In PBEsol, VASP with BoltzTraP2 repeated 131 cells of up to 8 atoms within a median 2.5% for equal paths and 5% for equal times, though a tenth were over about 20% off, and the worst 73%. The finer settings moved the mean transverse magnetoresistance at 100 T nm by a median 0.3% of itself and up to 20%, where it's over 0.001%. HSE06's k-mesh is twice as coarse as the others', and neither it nor the phonons' meshes were tested.", "lab_check": "Our Hall coefficients missed their lab check, which was fixed beforehand for equal paths. In 15 nonmagnetic compounds at room temperature, two of them silicides and none an aluminide, the main method's differed from the measured ones by a median 59%, with one sign wrong, and 5 of 14 elements' signs were wrong too. For equal times the compounds' differed by 57%, with no sign wrong. With the phonons' own scattering they differed by 39%, with no sign wrong, in the 14 that gave a value. Most of the measurements are of films or were read off figures, and three doubtful ones were left out. Other studies of three of our worst misses, which we looked for only afterwards, differ from those used by up to tenfold and lie nearer to ours, so these figures may overstate our errors up to twofold.", "doubts": ["Some of these results are doubtful; see the notes after them."], "with_the_phonons'_scattering": "Its phonons weren't calculated, so its stability is unchecked too.", "Hall_coefficient_at_295_K_for_assumed_scattering_1e-10_m3_C": {"r²SCAN": {"equal_mean_free_paths": {"field along a": 0.668, "field along c": -2.16, "mean": -0.275}, "equal_relaxation_times": {"field along a": 0.828, "field along c": -2.07, "mean": -0.138}}, "PBEsol": {"equal_mean_free_paths": {"field along a": 0.631, "field along c": -2.12, "mean": -0.285}, "equal_relaxation_times": {"field along a": 0.779, "field along c": -2.04, "mean": -0.161}}, "LAK": {"equal_mean_free_paths": {"field along a": 0.73, "field along c": -2.19, "mean": -0.244}, "equal_relaxation_times": {"field along a": 0.896, "field along c": -2.1, "mean": -0.102}}, "HSE06": {"equal_mean_free_paths": {"field along a": 0.733, "field along c": -2.29, "mean": -0.274}, "equal_relaxation_times": {"field along a": 0.908, "field along c": -2.18, "mean": -0.121}}, "r²SCAN with spin–orbit coupling": {"equal_mean_free_paths": {"field along a": 0.629, "field along c": -2.41, "mean": -0.384}, "equal_relaxation_times": {"field along a": 0.779, "field along c": -2.38, "mean": -0.272}}}, "its_mean_for_equal_paths": {"sign": "All 5 methods with a value have it negative, though they share that assumption.", "range_across_methods_1e-10_m3_C": 0.14, "as_percent_of_their_mean_size": 48.0}, "from_that_mean": {"r²SCAN": {"sign": "as of electrons", "Hall_density_1e22_per_cm3": 22.7, "Hall_density_per_atom": 2.61, "Hall_mobility_for_each_nm_of_path_cm2_V_s": 0.25}, "PBEsol": {"sign": "as of electrons", "Hall_density_1e22_per_cm3": 21.9, "Hall_density_per_atom": 2.52, "Hall_mobility_for_each_nm_of_path_cm2_V_s": 0.262}, "LAK": {"sign": "as of electrons", "Hall_density_1e22_per_cm3": 25.6, "Hall_density_per_atom": 2.95, "Hall_mobility_for_each_nm_of_path_cm2_V_s": 0.218}, "HSE06": {"sign": "as of electrons", "Hall_density_1e22_per_cm3": 22.8, "Hall_density_per_atom": 2.63, "Hall_mobility_for_each_nm_of_path_cm2_V_s": 0.245}, "r²SCAN with spin–orbit coupling": {"sign": "as of electrons", "Hall_density_1e22_per_cm3": 16.3, "Hall_density_per_atom": 1.87, "Hall_mobility_for_each_nm_of_path_cm2_V_s": 0.345}}, "by_band_in_r²SCAN_for_equal_paths": {"about": "The bands near the Fermi level, upwards in energy, but for those with next to no part. Two that a screw axis sticks together on a face of the zone count as one.", "bands": [{"percent_of_the_conductivity": 56.5, "part_of_the_mean_Hall_coefficient_1e-10_m3_C": 0.901}, {"percent_of_the_conductivity": 43.5, "part_of_the_mean_Hall_coefficient_1e-10_m3_C": -1.18}]}, "magnetoresistance": {"about": "The rise of the resistivity in a field, in % and to no finer than 0.001, for equal paths. It depends only on the field times the path. A mean is over fields and currents along x, y and z. These values have no lab check.", "transverse_mean": {"r²SCAN": {"100 T nm": 0.12, "1000 T nm": 7.7}, "PBEsol": {"100 T nm": 0.12, "1000 T nm": 7.6}, "LAK": {"100 T nm": 0.12, "1000 T nm": 7.8}, "HSE06": {"100 T nm": 0.12, "1000 T nm": 7.7}, "r²SCAN with spin–orbit coupling": {"100 T nm": 0.14, "1000 T nm": 7.9}}, "longitudinal_mean": {"r²SCAN": {"100 T nm": 0.038, "1000 T nm": 2.5}, "PBEsol": {"100 T nm": 0.039, "1000 T nm": 2.5}, "LAK": {"100 T nm": 0.038, "1000 T nm": 2.5}, "HSE06": {"100 T nm": 0.037, "1000 T nm": 2.5}, "r²SCAN with spin–orbit coupling": {"100 T nm": 0.041, "1000 T nm": 2.6}}, "in_r²SCAN_at_100_T_nm": {"field along x": {"current along x": 0.056, "current along y": 0.18, "current along z": 0.091}, "field along y": {"current along x": 0.18, "current along y": 0.056, "current along z": 0.091}, "field along z": {"current along x": 0.078, "current along y": 0.078, "current along z": 0.003}}}, "Fermi_surface": {"r²SCAN": {"rho_lambda_1e-16_ohm_m2": {"along a": 16.1, "along c": 6.74, "mean": 11.0}, "mean_speed_1e5_m_s": 8.62, "ballistic_conductance_1e15_S_m2": {"(0001)": 0.903, "(10-10)": 0.503, "(11-20)": 0.5, "(10-11)": 0.564}}, "PBEsol": {"rho_lambda_1e-16_ohm_m2": {"along a": 15.9, "along c": 6.66, "mean": 10.9}, "mean_speed_1e5_m_s": 8.26, "ballistic_conductance_1e15_S_m2": {"(0001)": 0.914, "(10-10)": 0.51, "(11-20)": 0.506, "(10-11)": 0.57}}, "LAK": {"rho_lambda_1e-16_ohm_m2": {"along a": 16.3, "along c": 6.88, "mean": 11.2}, "mean_speed_1e5_m_s": 8.75, "ballistic_conductance_1e15_S_m2": {"(0001)": 0.885, "(10-10)": 0.497, "(11-20)": 0.494, "(10-11)": 0.556}}, "HSE06": {"rho_lambda_1e-16_ohm_m2": {"along a": 16.4, "along c": 6.84, "mean": 11.2}, "mean_speed_1e5_m_s": 9.8, "ballistic_conductance_1e15_S_m2": {"(0001)": 0.888, "(10-10)": 0.494, "(11-20)": 0.49, "(10-11)": 0.553}}, "r²SCAN with spin–orbit coupling": {"rho_lambda_1e-16_ohm_m2": {"along a": 16.1, "along c": 6.9, "mean": 11.1}, "mean_speed_1e5_m_s": 8.3, "ballistic_conductance_1e15_S_m2": {"(0001)": 0.881, "(10-10)": 0.504, "(11-20)": 0.501, "(10-11)": 0.559}}}, "at_0_K": {"Hall_coefficient_1e-10_m3_C": {"r²SCAN": {"equal_mean_free_paths": {"field along a": 0.668, "field along c": -2.16, "mean": -0.275}, "equal_relaxation_times": {"field along a": 0.827, "field along c": -2.07, "mean": -0.138}}}, "largest_change_of_a_component_with_finer_meshes_and_sheets_in_r²SCAN": {"equal_mean_free_paths": {"1e-10_m3_C": 0.001, "percent_of_the_largest_component": 0.1}, "equal_relaxation_times": {"1e-10_m3_C": 0.0, "percent_of_the_largest_component": 0.0}}}, "copper_calculated_likewise": {"Hall_coefficient_at_295_K_1e-10_m3_C": {"with_the_phonons'_scattering": {"r²SCAN": -0.399, "PBEsol": -0.389, "RPBE": -0.477}, "equal_mean_free_paths": {"r²SCAN": -0.357, "PBEsol": -0.358, "LAK": -0.35, "HSE06": -0.375}, "equal_relaxation_times": {"r²SCAN": -0.452, "PBEsol": -0.453, "LAK": -0.444, "HSE06": -0.472}}, "transverse_magnetoresistance_at_100_T_nm_percent": {"r²SCAN": 0.027, "PBEsol": 0.027, "LAK": 0.027, "HSE06": 0.028}}, "structure_in_r²SCAN": {"conventional_cell": {"lengths_A": [2.8464, 2.8464, 9.8447], "angles_deg": [90.0, 90.0, 120.0]}, "primitive_vectors_A": [[2.8464, 0.0, 0.0], [-1.4232, 2.4651, 0.0], [0.0, 0.0, 9.8447]], "fractional_sites": [["Re", 0.3333, 0.6667, 0.6083], ["Re", 0.6667, 0.3333, 0.1083], ["Re", 0.6667, 0.3333, 0.3917], ["Re", 0.3333, 0.6667, 0.8917], ["C", 0.3333, 0.6667, 0.25], ["C", 0.6667, 0.3333, 0.75]]}, "notes_on_the_results": {"doubts": ["In r²SCAN its bands' parts of the mean Hall coefficient for equal paths nearly cancel, so unequal scattering could change even its sign.", "In r²SCAN its ρλ differs 2.4-fold between directions, so a polycrystal's Hall coefficient can lie far from this mean."]}, "run_times": ["r²SCAN relaxation of the crystal, with a search for lower electronic states, in our DFT code (6 atoms): 59 s on 32 vCPUs (AMD EPYC 9755).", "r²SCAN Fermi sheets at 295 K, with their orbits in a magnetic field, in our DFT code (6 atoms): 27 s on 16 vCPUs (AMD EPYC 9755).", "r²SCAN Fermi sheets at 0 K, with their orbits in a magnetic field, in our DFT code, 2 runs (6 atoms): 10 to 18 s each on 16 vCPUs (AMD EPYC, Intel Xeon).", "PBEsol Fermi sheets at 295 K, with their orbits in a magnetic field, in our DFT code (6 atoms): 55 s on 16 vCPUs (Intel Xeon).", "LAK Fermi sheets at 295 K, with their orbits in a magnetic field, in our DFT code (6 atoms): 18 s on 16 vCPUs (AMD EPYC).", "HSE06 Fermi sheets at 295 K, with their orbits in a magnetic field, in our DFT code (6 atoms): 43 s on 16 vCPUs (AMD EPYC).", "r²SCAN with spin–orbit coupling Fermi sheets at 295 K, with their orbits in a magnetic field, in our DFT code (6 atoms): 103 s on 16 vCPUs (AMD EPYC 9R45)."]}